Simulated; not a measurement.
{"formula": "Bi2GeO5", "space_group": "C2/c", "property": "elastic stiffness", "method": {"name": "r²SCAN, from the stresses under strains of about 1% with the atoms relaxed, at 0 K", "program": "dft", "known_error": "In our tests of r²SCAN on semiconductors and insulators without moments, the bulk modulus was typically 6% from the measured one (167 crystals), and the shear modulus 4%, mostly too high (57)."}, "notes": ["The constants are the independent ones, in Voigt's notation, with x along a and y in the plane of a and b.", "The first three moduli are a polycrystal's, as Hill's means of Reuss's and Voigt's bounds, and they give the sound speeds and the Debye temperature. The hydrostatic bulk modulus is a single crystal's, in the limit of zero pressure. The minimum conductivity is Cahill's estimate of what vibrations alone would carry in the same solid fully disordered, at high temperature, and isn't the crystal's.", "An elastically stable crystal can still have unstable vibrations.", "The values leave out spin–orbit coupling.", "The remaining notes are on the crystal's structure and ground state.", "With spin–orbit coupling a gap in r²SCAN is usually too narrow, so it needn't be nearer the real one than the gap without."], "caution": "Some of these results are doubtful; see the notes after them.", "structure": {"cell": {"a": 15.097, "b": 7.027, "c": 11.242, "beta": 122.27}, "sites": [["Bi", "8f", 0.0461, 0.2442, 0.4911], ["Bi", "8f", 0.1431, 0.1114, 0.8463], ["Ge", "8f", 0.1825, 0.4088, 0.3141], ["O", "8f", 0.0239, 0.086, 0.9079], ["O", "8f", 0.0883, 0.5072, 0.1515], ["O", "8f", 0.1263, 0.2017, 0.3339], ["O", "8f", 0.1982, 0.1339, 0.6727], ["O", "8f", 0.2046, 0.4357, 0.9504]], "relaxed_in": "r²SCAN", "starting_structure": "a calculated one from the Alexandria database"}, "values": {"bulk_modulus_GPa": 50.7, "shear_modulus_GPa": 25.3, "young_modulus_GPa": 65.0, "poisson_ratio": 0.29, "elastically_stable": true, "elastic_constants_GPa": {"C11": 68.0, "C12": 25.3, "C13": 52.5, "C22": 130, "C23": 19.9, "C33": 75.9, "C44": 32.8, "C55": 43.5, "C66": 23.7, "C15": -0.8, "C25": 9.8, "C35": 19.5, "C46": 2.4}, "density_g_per_cm3": 7.52, "hydrostatic_bulk_modulus_GPa": 49.2, "bulk_modulus_bounds_GPa": [49.2, 52.2], "shear_modulus_bounds_GPa": [18.8, 31.8], "universal_anisotropy_index": 3.5, "bulk_over_shear_modulus": 2.01, "young_moduli_along_x_y_z_GPa": [25.0, 118, 25.9], "linear_compressibilities_along_x_y_z_per_TPa": [5.24, 5.63, 9.47], "longitudinal_sound_speed_km_per_s": 3.35, "transverse_sound_speed_km_per_s": 1.83, "mean_sound_speed_km_per_s": 2.04, "debye_temperature_K": 243, "minimum_lattice_thermal_conductivity_W_per_m_K": 0.62}, "ground_state": {"method": "r²SCAN", "program": "dft", "energy_above_hull_meV_per_atom": 51, "magnetic_order": "none"}, "notes_on_the_results": {"notes": ["The crystal is so anisotropic that its polycrystal's shear modulus, and what follows from that, is only a rough guide.", "The remaining notes are on the crystal's structure and ground state.", "Another structure of this formula, one from the Materials Project in space group Cmc2_1, lies 43 meV per atom below the crystal.", "The ground state's band edges weren't searched for again with spin–orbit coupling, so its gap with that may be too wide.", "Without spin–orbit coupling, a wide gap in r²SCAN of an oxide of Bi is typically within about 10% of the measured edge of absorption."]}, "run_times": {"this_property": ["r²SCAN relaxation in a fixed cell for the elastic constants, 9 runs (32 atoms, 45 k-points): from 15 s (1 step) to 63 s (7 steps) on 16 vCPUs (AMD EPYC), summing to 6.8 min."]}}